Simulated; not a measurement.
{"formula": "LaYAsS", "space_group": "R3m", "property": "plasma frequency and Fermi velocity", "method": {"name": "r²SCAN+rVV10", "program": "The DFT code and BoltzTraP2 26.3.1", "known_error": "In our tests on 28 metals, its plasma frequencies missed the measured ones by 13% in the median and were mostly too high, most of all in the magnets Fe and FeSn, at 1.7 and 2.6 times the measured."}, "notes": ["BoltzTraP2 interpolated the bands from 213 irreducible k-points. The sums over the Fermi surface are at 300 K, without spin–orbit coupling. The plasma frequency is Drude's, unscreened. All electrons are taken to have one mean free path λ, which isn't calculated. Correlations that make electrons heavier are left out."], "structure": {"cell": {"a": 4.133, "c": 20.227}, "sites": [["La", "3a", 0, 0, 0], ["Y", "3a", 0, 0, 0.4992], ["As", "3a", 0, 0, 0.2444], ["S", "3a", 0, 0, 0.7554]], "relaxed_in": "r²SCAN+rVV10", "starting_structure": "a calculated one from the Alexandria database"}, "values": {"plasma_frequency_eV": 4.48, "rms_fermi_velocity_1e5_m_per_s": 7.62, "resistivity_times_mean_free_path_1e-16_ohm_m2": 19.2, "lowest_plasma_frequency_eV": 4.25, "highest_plasma_frequency_eV": 4.91, "resistivity_times_mean_free_path_along_best_axis_1e-16_ohm_m2": 16.3, "resistivity_times_mean_free_path_along_worst_axis_1e-16_ohm_m2": 21.1}, "ground_state": {"method": "r²SCAN+rVV10", "program": "dft", "energy_above_hull_meV_per_atom": 27, "magnetic_order": "none"}, "notes_on_the_results": {"notes": ["The plasma frequency is 4.25 eV in the ab plane and 4.91 along c, with a root mean square of 4.48. On their own k-mesh, these sums have 0.33 states per eV and atom at the Fermi level.", "The resistivity times λ is 21.1 × 10⁻¹⁶ Ω m² in the ab plane and 16.3 along c, with a harmonic mean of 19.2."]}, "run_times": {"this_property": ["r²SCAN+rVV10 single point with band energies, 3 runs (4 atoms, 500 k-points): from 10 s (bands at 98 k-points) to 20 s (bands at 320 k-points) on 4 vCPUs (AMD EPYC), summing to 43 s.", "BoltzTraP2, band interpolation and Boltzmann transport, 2 runs (4 atoms, 3 bands): 13 s (98 irreducible k-points) and 13 s (213 irreducible k-points) on 4 vCPUs (AMD EPYC).", "Together these used 4.6 vCPU-minutes."]}}